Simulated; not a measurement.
{"formula": "La3Mg3IrPd2", "space_group": "P-62m", "property": "relaxed structure and formation energy", "method": {"name": "r²SCAN", "program": "dft", "known_error": "On alloys and other crystals with few anions or none in our tests, it missed measured formation enthalpies by 0.05 eV per atom and volumes by 1.5% on average. Its competing phases and elements may have used any of our builds. Put on one zero, their energies agreed within 0.13 meV per atom in nine of ten, but about one magnetic run in fifty ended in another state."}, "notes": ["A learned potential took the relaxation's first steps, and DFT finished it. No distortion of lower symmetry was looked for, except any that an order of spins or orbitals brings, so the crystal may be unstable against one.", "The values with spin–orbit coupling rest on a further run, with no atom moved. All the others leave it out.", "The hull is built from a list of measured and predicted phases of these elements, in the same method. Most of those were relaxed by a learned potential and then loosely by DFT, which in a few left the potential's cell as it was.", "In our tests the cohesive energies of 22 transition metals missed by 0.4 eV per atom on average, and a compound carries its elements' errors in proportion.", "The states at the Fermi level are averaged over about 0.1 eV.", "Our list of phases has no other structure of this formula, so none was compared."], "structure": {"cell": {"a": 7.602, "c": 4.251}, "sites": [["La", "3f", 0.4071, 0, 0], ["Mg", "3g", 0.7693, 0, 0.5], ["Ir", "1a", 0, 0, 0], ["Pd", "2d", "1/3", "2/3", 0.5]], "relaxed_in": "r²SCAN", "before_relaxation": {"source": "a calculated one from the Open Quantum Materials Database", "space_group": "P-62m", "cell": {"a": 7.572, "c": 4.275}, "sites": [["La", "3f", 0.4059, 0, 0], ["Mg", "3g", 0.7667, 0, 0.5], ["Ir", "1a", 0, 0, 0], ["Pd", "2d", "1/3", "2/3", 0.5]]}}, "values": {"formation_energy_eV_per_atom": -0.644, "energy_above_hull_meV_per_atom": 19, "cohesive_energy_eV_per_atom": 4.23, "band_gap_eV": 0.0, "states_at_fermi_level_per_eV_per_atom": 0.68, "unenhanced_sommerfeld_coefficient_mJ_per_K2_per_mol_of_atoms": 1.6, "density_g_per_cm3": 6.98, "volume_Å3_per_atom": 23.64, "magnetic_order": "none", "formation_energy_with_spin_orbit_eV_per_atom": -0.639, "band_gap_with_spin_orbit_eV": 0.0, "states_at_fermi_level_with_spin_orbit_per_eV_per_atom": 0.67, "dimensions_of_bonding": 3, "is_polar": false, "nearest_neighbours_Å": {"Mg–Ir": 2.76, "Mg–Pd": 3.0, "La–Ir": 3.09}, "neighbours": {"La": "1 Ir at 3.09 Å, 4 Pd at 3.14 Å, 6 Mg (4 at 3.43 and 2 at 3.48 Å) and 4 La at 3.99 Å", "Mg": "2 Ir at 2.76 Å, 2 Pd at 3.00 Å, 2 Mg at 3.04 Å and 6 La (4 at 3.43 and 2 at 3.48 Å)", "Ir": "6 Mg at 2.76 Å and 3 La at 3.09 Å", "Pd": "3 Mg at 3.00 Å and 6 La at 3.14 Å"}, "lowest_mixture_of_other_formulas": [{"formula": "LaMgPd", "space_group": "P-62m", "share_of_atoms": 0.5, "formation_energy_eV_per_atom": -0.659, "structure_is_from": "the Materials Project"}, {"formula": "La3Mg3Ir2Pd", "space_group": "P-62m", "share_of_atoms": 0.5, "formation_energy_eV_per_atom": -0.666, "structure_is_from": "OQMD"}], "energy_above_that_mixture_meV_per_atom": 19}, "notes_on_the_results": {"notes": ["The formation energy is relative to double hcp La, hcp Mg, fcc Ir and fcc Pd (ferromagnetic in r²SCAN, unlike the real metal; the moments lower that metal by about 10 meV per Pd atom).", "No lower state came from starting with parallel or opposed spins."]}, "run_times": {"relaxation_and_ground_state": ["The learned potential PET-MAD, first guess at the structure, which DFT may not use (9 atoms): 11 s on 4 vCPUs (AMD EPYC).", "r²SCAN single point, 10 runs: from 13 s (9 atoms, 200 k-points, light settings) to 40 s (18 atoms, 100 k-points, spin-polarised, light settings) on 4 vCPUs (AMD EPYC), summing to 3.8 min.", "r²SCAN single point, 3 runs (18 atoms, spin-polarised, light settings): from 26 s (100 k-points) to 37 s (180 k-points) on 16 vCPUs (AMD EPYC), summing to 95 s.", "r²SCAN relaxation (9 atoms, 225 k-points, 5 steps): 28 s on 4 vCPUs (AMD EPYC).", "r²SCAN single point with band energies (9 atoms, 225 k-points, bands at 120 k-points): 16 s on 16 vCPUs (AMD EPYC).", "r²SCAN single point with density of states (9 atoms, 112 k-points, 896-point k-mesh for the density of states): 20 s on 4 vCPUs (AMD EPYC).", "r²SCAN+SOC single point with density of states (9 atoms, 112 k-points, 896-point k-mesh for the density of states): 26 s on 16 vCPUs (AMD EPYC).", "Together these used 56 vCPU-minutes."]}}